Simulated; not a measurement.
{"formula": "Ti2NiPtSn2", "space_group": "Pm", "property": "refractive index and optical absorption", "method": {"name": "r²SCAN by independent particles, moved to HSE06's gap, without excitons, local fields, phonons or spin–orbit coupling", "program": "dft", "known_error": "In our tests on 54 crystals with direct gaps over 1.2 eV, it missed the refractive index measured below the gap by 3% on average, while Abbe numbers were about a quarter too high, and absorption near the edge was often only half the measured."}, "notes": ["If p, d or f levels of Pt form a band edge, spin–orbit coupling mixes them, which can brighten a weak or forbidden transition, though not one that parity forbids.", "The onsets share the error of HSE06's gap. In our tests on eight compounds of Cr, Fe, Co or Ni without moments, HSE06's gap was always wider than the measured one, by 0.5 to 2.3 eV, about as much as it lay above plain r²SCAN's.", "The remaining notes are on the crystal's structure and ground state.", "In an intermetallic compound, boride, carbide or silicide of a transition metal, the gap in r²SCAN can be too wide as well as too narrow."], "caution": "Some of these results are doubtful; see the notes after them.", "values": {"refractive_index_at_long_wavelengths": 4.43, "electronic_permittivity": 19.6, "refractive_index_at_589_nm": 5.73, "refractive_index_at_589_nm_by_polarisation": {"along c": 5.43, "along b": 5.8, "perpendicular to the bc plane": 5.94}, "birefringence_at_long_wavelengths": 0.054, "birefringence_at_589_nm": 0.506, "abbe_number": null, "onset_of_direct_absorption_at_1_per_μm_eV": 1.31, "onset_above_band_gap_eV": 0.69, "onset_of_direct_absorption_at_10_per_μm_eV": 1.6, "direct_absorption_at_589_nm_per_μm": 67, "efficiency_of_an_ideal_solar_cell_0.5_μm_thick_by_direct_absorption_percent": 12.3}, "structure": {"cell": {"a": 7.426, "b": 4.276, "c": 14.199, "beta": 99.83}, "sites": [["Ti", "1a", 0, 0, 0], ["Ti", "1a", 0.2443, 0, 0.7514], ["Ti", "1a", 0.4924, 0, 0.502], ["Ti", "1a", 0.7455, 0, 0.2429], ["Ti", "1b", 0.0009, 0.5, 0.5023], ["Ti", "1b", 0.2437, 0.5, 0.2429], ["Ti", "1b", 0.4983, 0.5, 0.0023], ["Ti", "1b", 0.7536, 0.5, 0.7538], ["Ni", "1a", 0.1845, 0, 0.5647], ["Ni", "1a", 0.6855, 0, 0.0619], ["Ni", "1a", 0.9387, 0, 0.8153], ["Ni", "1b", 0.1849, 0.5, 0.0607], ["Pt", "1a", 0.431, 0, 0.3083], ["Pt", "1b", 0.4354, 0.5, 0.8145], ["Pt", "1b", 0.6852, 0.5, 0.5655], ["Pt", "1b", 0.9346, 0.5, 0.3087], ["Sn", "1a", 0.1232, 0, 0.3817], ["Sn", "1a", 0.3694, 0, 0.1159], ["Sn", "1a", 0.6367, 0, 0.88], ["Sn", "1a", 0.8852, 0, 0.6315], ["Sn", "1b", 0.1141, 0.5, 0.878], ["Sn", "1b", 0.36, 0.5, 0.6233], ["Sn", "1b", 0.622, 0.5, 0.3751], ["Sn", "1b", 0.8705, 0.5, 0.1159]], "relaxed_in": "r²SCAN", "starting_structure": "a calculated one from the Open Quantum Materials Database"}, "ground_state": {"method": "r²SCAN", "program": "dft", "energy_above_hull_meV_per_atom": 16, "magnetic_order": "none"}, "notes_on_the_results": {"notes": ["Every transition is moved up by 0.19 eV, which makes the least direct gap 0.80 eV, as in HSE06. The band gap in HSE06 is 0.62 eV, and without phonons nothing is absorbed between the two.", "The transition across r²SCAN's least direct gap, at Γ, is forbidden or nearly so: its Kane energy 2|p|²/m is under 0.01 eV. The first transition at that point whose mean Kane energy is 1 eV or more lies 1.06 eV higher.", "Direct absorption that is under 1 per μm, but can still matter in a thick piece, begins at the least direct gap of 0.80 eV.", "The polarisations' onsets lie close together: their spread, from where one reaches 1 per μm to where all do, is 0.08 eV.", "Up to 8 eV, the mean ε₂, smoothed by 0.1 eV, has peaks of 35 at 2.2 eV, 18 at 4.3 eV and 11 at 6.1 eV.", "Light of 589 nm lies above the direct gap, so the index there is the real part of a complex one, which we haven't tested and which can change fast with the wavelength. The mean index doesn't rise from 656 nm to 486, where it is 6.32 and 3.56, so it has no Abbe number.", "Sunlight (AM1.5G) offers 61.5 mA/cm² above the band gap of 0.62 eV, of which a film 500 nm thick on a mirror, with no reflection at its front, absorbs 39.5 by direct transitions. With only the radiative loss of a perfect absorber with that gap, a film's efficiency would be 12.3%.", "Spin–orbit coupling, which is left out, narrows the least direct gap by 0.06 eV, and may move the onsets by as much."]}, "run_times": {"this_property": ["HSE06 single point with band energies (24 atoms, 40 k-points, bands at 3 k-points): 84 s on 32 vCPUs (AMD EPYC).", "r²SCAN single point with independent-particle optics (24 atoms, 64 k-points, 344 bands, k·p interpolation between the k-points): 1.7 min on 16 vCPUs (AMD EPYC).", "r²SCAN single point with independent-particle optics (24 atoms, 64 k-points, 1 k-point for the optics, 113 empty bands): 76 s on 16 vCPUs (AMD EPYC).", "Together these used 93 vCPU-minutes."]}}